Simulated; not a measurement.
{"formula": "Bi2ScInO6", "space_group": "R3", "property": "band gap under pressure", "method": {"name": "r²SCAN, from cells of slightly less and more volume with the shape and atoms relaxed, at 0 K", "program": "dft", "known_error": "In our tests of r²SCAN on nine mostly stiff crystals without moments, the gap's dE/d ln V was on average 1.0 eV from the measured one and its dE/dP 7 meV per GPa, though a soft crystal's error per GPa can be many times that."}, "notes": ["The slopes leave out spin–orbit coupling, which can change them.", "The remaining notes are on the crystal's structure and ground state.", "With spin–orbit coupling a gap in r²SCAN is usually too narrow, so it needn't be nearer the real one than the gap without."], "values": {"gap_slope_with_pressure_meV_per_GPa": -20.7, "gap_slope_with_log_volume_eV": 1.7, "least_direct_gap_slope_with_log_volume_eV": 1.58, "hydrostatic_bulk_modulus_GPa": 82.2}, "structure": {"cell": {"a": 5.806, "c": 14.532}, "sites": [["Bi", "3a", 0, 0, 0], ["Bi", "3a", 0, 0, 0.4999], ["Sc", "3a", 0, 0, 0.2148], ["In", "3a", 0, 0, 0.7156], ["O", "9b", 0.0962, 0.3575, 0.2755], ["O", "9b", 0.0968, 0.7286, 0.777]], "relaxed_in": "r²SCAN", "starting_structure": "a calculated one from the Alexandria database"}, "ground_state": {"method": "r²SCAN", "program": "dft", "energy_above_hull_meV_per_atom": 31, "band_gap_eV": 3.42, "band_gap_with_spin_orbit_eV": 3.03, "magnetic_order": "none"}, "notes_on_the_results": {"notes": ["With 2% less and more volume (steps of 0.02 in ln V), and the shape and atoms relaxed, the pressure changes by +1.84 and −1.45 GPa, which is a bulk modulus of 82.2 GPa. Each 1% of volume changes a by 0.23% and c by 0.54%.", "The r²SCAN gap changes by −31 meV when squeezed and by +37 meV when stretched, so dE/d ln V is 1.70 eV and dE/dP is −20.7 meV per GPa.", "The least direct gap changes by −29 meV when squeezed and by +34 meV when stretched, so its dE/d ln V is 1.58 eV and its dE/dP is −19.2 meV per GPa.", "The remaining notes are on the crystal's structure and ground state.", "Without spin–orbit coupling, a wide gap in r²SCAN of an oxide of Bi is typically within about 10% of the measured edge of absorption."]}, "run_times": {"this_property": ["r²SCAN relaxation in a fixed cell, 5 runs (10 atoms, 320 k-points): from 14 s (4 steps) to 24 s (6 steps) on 16 vCPUs (AMD EPYC), summing to 88 s.", "r²SCAN single point with band energies, 3 runs (10 atoms, 4×4×4 k-mesh, bands at 44 k-points): 11 to 12 s each on 4 vCPUs (AMD EPYC), summing to 34 s.", "Together these used 26 vCPU-minutes."]}}